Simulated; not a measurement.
{"fragment": "cyclo[CH(SiH3)CHCHCHCH]", "formula": "SiC5H8", "face": "NiSi₂(111)", "about": "Part of a network of reactions for the thermal atomic layer deposition of NiSi2 on itself. The slab was cut from the crystal at rev-vdW-DF2's lattice (a = 5.437 Å), and is 10.9 Å thick, with its lowest 50% of atoms held and Si outermost. In rev-vdW-DF2 it had the lowest surface energy of 18 endings of 9 low-index faces that aren't polar, each in its smallest cell, at chemical potentials midway between those of the film's equilibria with its two neighbouring solids. In rev-vdW-DF2's tests of this slab with Cl, CO and an adatom, a finer k-mesh than the energies' moved an energy of adsorption by up to 0.02 eV (2.5%), a wider cell (where the site was the same) by 0.009 eV (1.1%), and more held layers by 0.01 eV (1.2%), where the percentages are of those energies' mean size.", "method": "Plane-wave PAW DFT. rev-vdW-DF2 made the structures and vibrations, from starts that learned potentials proposed, and r²SCAN+rVV10, optB88-vdW and RPBE are single points on those structures. optB88-vdW is close kin to rev-vdW-DF2, so their agreement shows little, and RPBE has no dispersion, so it binds large fragments too weakly. A star marks what is adsorbed. Each fragment is alone in its cell on a clean face, where a film that grows is crowded and rough. Energies are electronic, with no zero-point energy unless they say so. The slab is Ni36Si72, with its lowest 54 atoms held, in a cell of 1.15 nm² by 30 Å, with a dipole correction. Its k-mesh is 2×2 shifted for structures and 3×3 shifted for energies, which are extrapolated from a Gaussian smearing of 0.2 eV. Each energy had a search for lower electronic states. rev-vdW-DF2's also tested for a magnet, and the other methods have spin only where it found one. Free molecules and solids were relaxed in rev-vdW-DF2 too, in cells and meshes of their own, and each method has one cutoff for them and the slab. Atoms count as bonded within 1.22 times the sum of their covalent radii plus 0.1 Å, and hollows of different stacking aren't told apart. Wavenumbers are with the slab held still, so by the reduced mass the stretch of a bond to one of its atoms is too low, by up to about half where that atom is much the lighter.", "search": "The learned potential PET-MAD relaxed 112 starts, which were made by bringing the free molecule down onto the face, so a form that lies behind a barrier isn't among them. It then tried 96 changes to the lowest. Another learned potential relaxed 144 more starts. DFT relaxed 2 of the proposed structures.", "known_errors": ["Against 9 binding energies of H, O and small molecules on Ru, Rh and Ir, derived from measurements, the mean absolute error was 0.33 eV (29% of the mean size) in rev-vdW-DF2, 0.49 (43%) in r²SCAN+rVV10, 0.33 (29%) in optB88-vdW and 0.29 (25%) in RPBE. In rev-vdW-DF2, all of them were too strong. RPBE's error is mostly that of NH₃ and two alkanes, which it binds too weakly or not at all. In rev-vdW-DF2, 7 differences between them of over 0.2 eV (0.61 on average) were 25% off, and 100% had the right sign. So rev-vdW-DF2 missed our pass mark (0.2 eV and 25%, with differences under 50% off and 85% right in sign). Trends between faces are barely tested. No measured case had a halogen, a precursor or a large ligand, or was on Mo or a compound.", "A random 75 early fragments were searched again, about three times as hard and from another seed. In rev-vdW-DF2 that found a state over 0.1 eV lower (3% of a mean formation energy) in 6 of them, by at most 0.8 eV. The larger ones among them had had about 50 to 65 starts on PET-MAD, where later ones have 112."], "adsorption_energy_eV": {"reaction": "cyclo[CH(SiH3)CHCHCHCH](g) → cyclo[CH(SiH3)CHCHCHCH]*", "rev-vdW-DF2": -1.33, "r²SCAN+rVV10": -1.48, "optB88-vdW": -1.37, "RPBE": -0.21, "range": "1.27 eV, 116% of their mean size (0.15 eV without RPBE)", "signs": "agree"}, "formation_energy_eV": {"reaction": "SiH4(g) + 5 CH4(g) → cyclo[CH(SiH3)CHCHCHCH]* + 8 H2(g)", "rev-vdW-DF2": 4.67, "r²SCAN+rVV10": 5.28, "optB88-vdW": 4.59, "RPBE": 6.46, "range": "1.87 eV, 36% of their mean size (0.69 eV without RPBE)", "signs": "agree"}, "desorption": {"about": "Whole, by detailed balance with an ideal gas, assuming that every collision sticks with no barrier, on 15 sites a nm². It may react sooner. The adsorbate's atoms vibrate harmonically on a rigid slab, with imaginary modes and those under 50 cm⁻¹ raised to that, which understates the entropy of what is loosely bound.", "°C": [200, 300, 400], "rev-vdW-DF2_zero_point_change_on_adsorbing_eV": 0.02, "free_energy_of_adsorption_at_10_Pa_eV": {"rev-vdW-DF2": [0.09, 0.38, 0.66], "r²SCAN+rVV10": [-0.07, 0.22, 0.5], "optB88-vdW": [0.04, 0.33, 0.61]}, "log10_rate_constant_per_s": {"rev-vdW-DF2": [4.9, 7.2, 8.8], "r²SCAN+rVV10": [3.2, 5.8, 7.6], "optB88-vdW": [4.4, 6.8, 8.4], "range": [1.7, 1.4, 1.2]}, "unbound_at_this_structure_or_too_weakly_bound_for_a_rate_in": ["RPBE"]}, "in_rev-vdW-DF2": {"bonded": "C to 1 Si (×2)", "bonds_to_the_slab_Å": {"C7–Si(s)": [2.02], "C13–Si(s)": [2.02]}, "own_bonds_Å": {"Si1–H2": 1.49, "Si1–H3": 1.49, "Si1–H4": 1.49, "Si1–C5": 1.9, "C5–C7": 1.55, "C7–C9": 1.49, "C9–C11": 1.36, "C5–C13": 1.55, "C11–C13": 1.49}, "bader_charge_e": -0.95, "bader_charges_e": {"Si1": 2.64, "C5": -0.64, "C7": -0.51, "C9": -0.05, "C11": -0.05, "C13": -0.5}, "work_function_eV": {"clean": 4.74, "with_it": 4.42}, "largest_move_of_a_slab_atom_Å": 0.2, "wavenumbers_cm-1": "63 79 119 123 131 213 215 230 335 490 528 576 654 728 752 772 787 882 888 903 908 920 921 966 1001 1030 1067 1086 1120 1141 1198 1235 1314 1524 2149 2156 2168 2825 2938 2940 3082 3101", "poses_and_their_eV_above_it_on_the_structures_mesh": [["C to 1 Si (×2)", 0.0], ["C to 1 Si (×2)", 0.14]], "structure_Å": "Si1 0.00 0.00 3.97; H2 1.22 -0.85 4.11; H3 -1.22 -0.85 4.10; H4 0.00 1.04 5.03; C5 0.01 0.80 2.24; H6 0.01 -0.08 1.56; C7 -1.22 1.72 2.04; H8 -2.12 1.43 2.60; C9 -0.67 3.05 2.41; H10 -1.30 3.92 2.61; C11 0.69 3.05 2.41; H12 1.31 3.92 2.61; C13 1.23 1.72 2.04; H14 2.13 1.42 2.61; Si(s) -1.81 1.66 0.11; Si(s) 1.83 1.66 0.11"}, "run_times": ["a search for a fragment's poses with the learned potential PET-MAD (122 atoms): 1,832 s on 16 vCPUs (AMD EPYC).", "relaxations with a learned potential, and not DFT (122 atoms): 31 s on one shared H100.", "rev-vdW-DF2 relaxation of a slab, 3 runs (108 to 122 atoms): 33 to 225 s each on 16 vCPUs (AMD EPYC).", "rev-vdW-DF2 single point on a slab, with a search for lower electronic states, 3 runs (108 to 122 atoms): 26 to 335 s each on 16 vCPUs (AMD EPYC).", "r²SCAN+rVV10 single point on a slab, with a search for lower electronic states, 2 runs (108 to 122 atoms): 154 to 219 s each on 16 vCPUs (AMD EPYC).", "optB88-vdW single point on a slab, with a search for lower electronic states, 2 runs (108 to 122 atoms): 47 to 88 s each on 16 vCPUs (AMD EPYC).", "RPBE single point on a slab, with a search for lower electronic states, 2 runs (108 to 122 atoms): 34 to 75 s each on 16 vCPUs (AMD EPYC).", "rev-vdW-DF2 force constants of an adsorbate by finite differences in the DFT code, 3 runs (122 atoms): 531 to 583 s each on 16 vCPUs (AMD EPYC)."]}